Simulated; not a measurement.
{"formula": "SrB4O7", "space_group": "Pmn2_1", "property": "relaxed structure and ground state", "method": {"name": "rVV10", "program": "VASP 6.6.1", "in_general": "The crystal is relaxed with density functional theory in VASP, a plane-wave PAW code, using rVV10, a nonlocal van der Waals functional, with spin. DFT starts from a learned potential's guess (PET-MAD or PET-OMat) where that lies near the starting structure, and from the starting structure too where the guess goes far. A few collinear magnetic orders are tried wherever a moment survives, and the relaxation keeps the starting symmetry unless such an order lowers it. All this is at 0 K, for perfectly ordered crystals, without zero-point energy, spin–orbit coupling or a Hubbard U. VASP gives the energies, forces and stresses, and our own optimiser moves the atoms and the cell, with the stress corrected for the finite cutoff."}, "structure": {"cell": {"a": 10.799, "b": 4.469, "c": 4.283}, "sites": [["Sr", "2a", 0, 0.2102, 0], ["B", "4b", 0.1215, 0.6733, 0.4707], ["B", "4b", 0.249, 0.8206, 0.9968], ["O", "2a", 0, 0.7732, 0.5767], ["O", "4b", 0.1354, 0.7252, 0.1344], ["O", "4b", 0.1407, 0.3562, 0.5428], ["O", "4b", 0.2227, 0.8673, 0.6384]], "relaxed_in": "rVV10", "starting_structure": "a measured one from the Crystallography Open Database", "before_relaxation": {"space_group": "Pmn2_1", "cell": {"a": 10.724, "b": 4.447, "c": 4.239}, "sites": [["Sr", "2a", 0, 0.212, 0], ["B", "4b", 0.122, 0.674, 0.469], ["B", "4b", 0.249, 0.821, 0.995], ["O", "2a", 0, 0.774, 0.576], ["O", "4b", 0.135, 0.726, 0.132], ["O", "4b", 0.141, 0.357, 0.541], ["O", "4b", 0.223, 0.868, 0.636]]}}, "values": {"volume_Å3_per_atom": 8.61, "density_g_per_cm3": 3.9, "formation_energy_eV_per_atom": -2.742, "band_gap_eV": 7.08, "least_direct_gap_eV": 7.43, "magnetic_order": "none"}, "measured": ["Measured at an unlisted temperature: a = 10.724 Å, b = 4.447 Å and c = 4.239 Å (Gaodeng Xuexiao Huaxue Xuebao 22, 154, 2001; COD 1532016). The relaxed volume is 2.2% larger. In the measured cell, the relaxed fractional coordinates put every atom within 0.02 Å of its measured place."], "notes_on_the_results": {"notes": ["Relaxed SrB₄O₇: space group Pmn2_1, 24 atoms in the primitive cell, 8.61 Å³ per atom, 3.90 g/cm³", "Neighbours: Sr has 13 O at 2.56 to 3.15 Å [2 more O at 3.24 Å]. B1 and B2 have 4 O at 1.43 to 1.57 Å. O1 has 2 B at 1.46 Å (128° apart) and 3 Sr (1 at 2.66, 1 at 3.10 and 1 at 3.15 Å). O2 and O3 have 2 B at 1.43 to 1.47 Å (123 to 128° apart) and 2 Sr at 2.56 to 2.85 Å. O4 has 3 B (1 at 1.55 and 2 at 1.57 Å) and 1 Sr at 3.07 Å. The shortest Sr–B distance is 3.17 Å.", "Formation energy: −2.742 eV per atom, from fcc Sr (space group Fm-3m), α-rhombohedral B (space group R-3m) and O₂ molecules.", "Magnetism: no moments survive from a start with parallel spins.", "Band gap (rVV10): 7.08 eV, indirect, from the zone-boundary point k = (0.5, 0.5, 0.5) to Γ. The least direct gap is 7.43 eV, at Γ. Here k is in the reciprocal axes of the conventional cell."]}, "run_times": {"this_calculation": ["VASP, rVV10 single point, 2 runs (24 atoms): 85 s (24 k-points, spin-polarised, light settings) and 96 s (100 k-points) on 32 vCPUs (AMD EPYC).", "The learned potential PET-OMat, finite-difference Hessian to precondition DFT's relaxation (24 atoms): 22 s on 4 vCPUs (AMD EPYC).", "VASP, rVV10 relaxation (24 atoms, 24 k-points, 5 steps): 4.4 min on 32 vCPUs (AMD EPYC).", "VASP, rVV10 single point with band energies (24 atoms, 48 k-points, bands at 102 k-points): 2.4 min on 32 vCPUs (AMD EPYC).", "Together these used 5.3 vCPU-hours."]}}